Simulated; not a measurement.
{"formula": "AgPaSiO5", "space_group": "C2/c", "property": "band gap", "method": {"name": "HSE06, without phonons or spin–orbit coupling, but for the values that name the coupling", "program": "dft", "known_error": "In our three tests on gaps that end in an empty f level, HSE06 without spin–orbit coupling lay 0 to 1.1 eV above the measured optical gap."}, "notes": ["HSE06's band edges were sought on its k-mesh, at points where the ground state's bands lie at or near their edges, and where its own levels pointed to a narrower gap. So a place that symmetry doesn't fix is usually taken from those bands, and is only rough.", "The change that spin–orbit coupling makes to the gap is from HSE06 made self-consistent with it.", "Coordinates of k are in the reciprocal axes of the conventional cell.", "The remaining notes are on the crystal's structure and ground state.", "Few compounds of Pa have been made, so a missing competing phase is likelier than usual."], "structure": {"cell": {"a": 7.52, "b": 8.918, "c": 8.167, "beta": 117.95}, "sites": [["Ag", "4e", 0, 0.0793, 0.25], ["Pa", "4c", 0.25, 0.25, 0], ["Si", "4e", 0, 0.42, 0.25], ["O", "4e", 0, 0.831, 0.25], ["O", "8f", 0.0507, 0.3081, 0.1186], ["O", "8f", 0.1927, 0.4736, 0.8755]], "relaxed_in": "r²SCAN", "starting_structure": "a calculated one from the Alexandria database"}, "values": {"band_gap_eV": 4.51, "gap_type": "indirect", "valence_top_at": "near k = (0.57, 0.19, 0.03)", "conduction_bottom_at": "Γ", "least_direct_gap_eV": 4.57, "least_direct_gap_at": "near k = (0.6, 0.19, 0.06)", "band_gap_with_spin_orbit_eV": 4.35, "least_direct_gap_with_spin_orbit_eV": 4.41}, "ground_state": {"method": "r²SCAN", "program": "dft", "energy_above_hull_meV_per_atom": 32, "band_gap_eV": 2.86, "band_gap_with_spin_orbit_eV": 2.71, "magnetic_order": "none"}, "run_times": {"this_property": ["HSE06 single point with band energies, 2 runs (16 atoms): 29 s (18 k-points, bands at 3 k-points) and 2.1 min (45 k-points, bands at 7 k-points) on 16 vCPUs.", "HSE06+SOC single point with band energies (16 atoms, 18 k-points, bands at 3 k-points): 3.0 min on 16 vCPUs (AMD EPYC).", "Together these used 89 vCPU-minutes."]}}